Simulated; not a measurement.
{"material": "amorphous As₂₉Ge₂₂Sb₁₀Te₃₉", "nominal_atomic_percent": {"As": 29.0, "Ge": 22.0, "Sb": 10.0, "Te": 39.0}, "how_its_cells_were_made": "A learned potential (a NEP) cooled 6 melts of about 100 atoms (starting temperature 1200 K) at 0.7 K/ps, under 0.3 GPa, and another, PET-MAD, annealed them. VASP, in r²SCAN+rVV10 without spin, then relaxed each glass's atoms and volume at 0 K. The melts were cooled under a load, which was chosen to bring six trial glasses near their measured densities. So fast a quench leaves more disorder than a real glass has, and the composition may really crystallise or unmix.", "cells": 6, "density": {"method": "The volume that VASP's r²SCAN+rVV10 gave after the learned potential's quench.", "known_error": "It was about 4% under the measured density in 32 chalcogenide glasses and films.", "g_per_cm3": 5.39}, "thermal_conductivity": {"method": "Calculated by the harmonic theory of Allen and Feldman, in r²SCAN+rVV10 without spin, by our plane-wave PAW DFT code. That relaxed each cell's atoms again at its volume, to 0.003 eV/Å, and found its force constants by perturbation theory, at 300 eV and Γ. They were interpolated to 4×4×4 wavevectors, with the long-ranged forces of the Born charges. Those forces are left out in cells 2, 3, 4 and 6, where the filled and empty levels at that k-point, which may be a defect's, lie within 0.5 eV, and the levels there are smeared by 0.05 eV. A mode's diffusivity sums its couplings to the others by the heat flux, and we gave that sum's delta function a Gaussian's standard deviation of 0.33 to 0.36 meV, which is four spacings of the lower half of the modes. The modes have Bose–Einstein statistics, and the structure is frozen at every temperature. Anharmonicity, the long free paths of sound waves, any electrons' heat and a film's interfaces are left out.", "known_error": "It usually reads low, and it failed its check on changes. For about 35 chalcogenide glasses and films at room temperature, it gave a median of about 0.75 of the measured value, and 0.6 to 1.15 for eight in ten. Most bulk selenides read about 0.7, as did Ge₂Sb₂Te₅, the best-measured film, while one laboratory's films and two Te-rich glasses mostly read high. It followed the changes among bulk Ge–Ga–Se glasses, but among like tellurides it did worse than assuming none. Other temperatures are unchecked, and many such glasses soften or crystallise below 600 K.", "numerical_tests": "In tests on about ten chalcogenide cells, another k-point moved the value at 300 K by up to 4%, and the recommended 500 eV by about 1% at most. Leaving out the Born charges' forces lowered it by 2 to 6%. VASP's force constants, with our own sum, gave 7% more in one cell. Twice the atoms moved GeSe₂'s by −1 ± 3%.", "at_300_k_w_per_m_k": 0.147, "its_standard_error_over_the_cells": 0.003, "by_cell_at_300_k_w_per_m_k": {"1": 0.146, "2": 0.139, "3": 0.162, "4": 0.148, "5": 0.15, "6": 0.139}, "thermal_diffusivity_at_300_k_mm2_per_s": 0.113, "by_temperature_w_per_m_k": {"100 K": 0.137, "150 K": 0.143, "200 K": 0.145, "250 K": 0.146, "300 K": 0.147, "400 K": 0.148, "500 K": 0.148, "600 K": 0.148}}, "minimum_thermal_conductivity": {"method": "Cahill and Pohl's formula, for comparison, with the speeds of sound from Voigt's averages of VASP's r²SCAN+rVV10 elastic constants. For those a learned potential proposed how the ions follow a strain.", "known_error": "It reads high. For about 35 chalcogenides, the value at 300 K was a median 1.3 times the measured one, and 1.1 to 2.1 for eight in ten. Such cells' Young's moduli average about 14% under the measured ones, so the speeds are probably a little low.", "longitudinal_and_transverse_speeds_km_per_s": [2.5, 1.38], "at_300_k_w_per_m_k": 0.29, "at_high_temperature_w_per_m_k": 0.3}, "thermodynamics": {"method": "Our harmonic sums over the same r²SCAN+rVV10 modes of our DFT code, at constant volume.", "known_error": "They weren't checked against measurements. They leave out anharmonicity, expansion, the glass transition and the configurational entropy.", "heat_capacity_j_per_g_k": {"100 K": 0.188, "150 K": 0.217, "200 K": 0.23, "250 K": 0.237, "300 K": 0.241, "400 K": 0.245, "500 K": 0.247, "600 K": 0.248}, "vibrational_entropy_at_300_k_j_per_k_and_mole_of_atoms": 44.0, "zero_point_energy_mev_per_atom": 22.9}, "vibrations": {"method": "Our sums over the same harmonic r²SCAN+rVV10 modes and Allen–Feldman diffusivities of our DFT code, with the cells pooled. A participation ratio is 1 where all atoms share a mode's energy equally.", "known_error": "They weren't checked against measurements. In four cells of various glasses, VASP's wavenumbers agreed within about 5 cm⁻¹ (root mean square). So small a cell describes the lowest band poorly, and overstates a localised mode's participation ratio.", "columns": ["per cent of the modes", "their mean diffusivity in mm²/s", "per cent of the conductivity at 300 K", "their mean participation ratio at Γ", "per cent of the infrared intensity at Γ, by the Born charges of cells 1 and 5"], "by_wavenumber_per_cm": {"0 to 20": [2.2, 0.528, 10.6, 0.26, 0.4], "20 to 40": [9.6, 0.297, 26.0, 0.4, 5.3], "40 to 60": [13.1, 0.208, 24.9, 0.43, 6.1], "60 to 80": [13.2, 0.155, 18.6, 0.46, 9.2], "80 to 100": [10.3, 0.098, 9.1, 0.4, 8.6], "100 to 120": [5.9, 0.056, 3.0, 0.26, 8.1], "120 to 140": [5.5, 0.034, 1.7, 0.19, 12.2], "140 to 160": [6.4, 0.029, 1.6, 0.16, 15.5], "160 to 180": [6.0, 0.019, 1.0, 0.1, 8.3], "180 to 200": [6.6, 0.016, 0.9, 0.11, 7.2], "200 to 220": [8.0, 0.019, 1.3, 0.12, 6.8], "220 to 240": [7.4, 0.016, 1.0, 0.11, 7.4], "240 to 260": [4.4, 0.009, 0.3, 0.07, 3.5], "260 to 280": [1.4, 0.003, 0.0, 0.04, 1.4]}}, "run_times": ["r²SCAN+rVV10 relaxation, perturbation theory with a field and Allen–Feldman sums in our DFT code, 2 runs (97 atoms): 1,011 to 1,113 s each on 16 vCPUs (AMD EPYC).", "r²SCAN+rVV10 relaxation, perturbation theory and Allen–Feldman sums in our DFT code, 4 runs (97 to 103 atoms): 996 to 2,844 s each on 16 vCPUs (AMD EPYC)."]}